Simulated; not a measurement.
{"formula": "CsBa2SnS4Cl", "space_group": "I4/mcm", "property": "Mössbauer parameters", "of": {"nucleus": "119Sn"}, "method": {"name": "r²SCAN+rVV10", "program": "dft", "known_error": "In our tests its isomer shifts missed 27 measured ones by 0.12 mm/s on average, and its splittings were typically a quarter off, and too large for tin(II)."}, "notes": ["The parameters are for atoms at rest. Velocities are for the γ ray of 23.87 keV. The splitting has the sign of eQVzz, for the excited level's tabulated quadrupole moment Q of −132 mb (Stone, IAEA, INDC(NDS)-0833, 2021).", "The isomer shift is against CaSnO₃ or SnO₂, from the density at the nucleus by a straight line that is fitted to the measured shifts of 27 sites. How well it ranks similar crystals hasn't been tested.", "Spin–orbit coupling is left out, which can move the gradients at and beside Sn. In our tests it moved some heavy elements' by next to nothing, and Bi's in Bi₂Se₃ by over half.", "The remaining notes are on the crystal's structure and ground state.", "The gap in r²SCAN+rVV10 is typically 20 to 30% too narrow, by our tests."], "structure": {"cell": {"a": 8.719, "c": 14.182}, "sites": [["Cs", "4a", 0, 0, 0.25], ["Ba", "8h", 0.1607, 0.6607, 0], ["Sn", "4b", 0, 0.5, 0.25], ["S", "16l", 0.1448, 0.6448, 0.3616], ["Cl", "4c", 0, 0, 0]], "relaxed_in": "r²SCAN+rVV10", "starting_structure": "a calculated one from the Open Quantum Materials Database"}, "values": {"sites": {"Sn": {"isomer_shift_mm_per_s": 1.2, "quadrupole_splitting_mm_per_s": 0.48, "Vzz_1e21_V_per_m2": -5.81, "asymmetry": 0, "Vzz_axis": "along c"}}}, "ground_state": {"method": "r²SCAN+rVV10", "program": "dft", "energy_above_hull_meV_per_atom": 0, "magnetic_order": "none"}, "notes_on_the_results": {"notes": ["By Löwdin's projections, Sn's valence shell holds 1.10 s and 2.01 p electrons, of which the p orbital along the axis of Vzz holds 0.68 electrons, and the two across it 0.66 each on average. These counts move charge from anions to cations, so they compare only between sites with like neighbours, and to about 0.03 electron. In our tests an imbalance of under 0.2 electron followed the gradient poorly. In a few test crystals an s electron was worth about +3.6 mm/s of shift, and a p electron −0.4."]}, "run_times": {"this_property": ["r²SCAN+rVV10 single point with electric field gradients (18 atoms, 75 k-points): 37 s on 4 vCPUs (AMD EPYC).", "r²SCAN+rVV10 single point (18 atoms, 75 k-points): 46 s on 4 vCPUs (AMD EPYC).", "Together these used 5.5 vCPU-minutes."]}}